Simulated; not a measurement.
{"formula": "La2PuO6", "space_group": "Immm", "property": "Bader charges", "method": {"name": "r²SCAN+U (U = 1 eV on Pu), with Bader's analysis of the density", "program": "our DFT code", "known_error": "In our tests on over 100 crystals, our DFT code's and VASP's mean charges of an element differed by 0.01 e in the median, and by about 0.3 e at most, in perchlorates, where our DFT code's match a calculation with all the electrons."}, "notes": ["A Bader charge is not an oxidation state: in a salt it's usually smaller, and in an alloy it also counts how the atoms share the space.", "Our own script averages the atoms' charges, and gives any maximum of the density on a bond between two like atoms of a non-metal or metalloid to those atoms.", "The values leave out spin–orbit coupling.", "The remaining notes are on the crystal's structure and ground state.", "With spin–orbit coupling a gap in r²SCAN+U is usually too narrow, so it needn't be nearer the real one than the gap without.", "r²SCAN+U can choose the wrong magnetic order, or give one to a crystal that really has none."], "caution": "The crystal's structure or ground state is in some doubt; see the notes after the results.", "structure": {"cell": {"a": 4.024, "b": 5.566, "c": 11.392}, "sites": [["La", "4i", 0, 0, 0.3386], ["Pu", "2a", 0, 0, 0], ["O", "4h", 0, 0.2788, 0.5], ["O", "8l", 0, 0.2336, 0.1472]], "relaxed_in": "r²SCAN+U (U = 1 eV on Pu)", "starting_structure": "a calculated one, made by putting other elements into a structure from the Materials Project or the Crystallography Open Database and relaxing it with the learned potential PET-OMat"}, "values": {"mean_charges_e": {"La": 2.17, "Pu": 2.69, "O": -1.17}, "mean_basin_volumes_Å3": {"La": 17.7, "Pu": 13.8, "O": 13.1}}, "ground_state": {"method": "r²SCAN+U", "program": "our DFT code", "energy_above_hull_meV_per_atom": 75, "magnetic_order": "ferromagnetic", "kind_of_order_is_decided_in_this_method": false}, "notes_on_the_results": {"notes": ["The remaining notes are on the crystal's structure and ground state.", "Another structure of this formula, one built by analogy with a form of La₂MoO₆, in space group C2/c, lies 57 meV per atom below the crystal.", "The ground state's moments on plutonium are the spins alone, without the orbital moments that spin–orbit coupling brings. The real moments on plutonium, and their order, may be quite different, or they may vanish.", "The magnetic order is undecided, since the lowest states are too close to rank with confidence.", "The gap depends on the order: in r²SCAN+U and on the same k-points, another state, with opposed spins and no net moment, has a gap that is 0.23 eV wider."]}, "run_times": {"this_property": ["Our DFT code, r²SCAN+U single point with Bader charges (9 atoms, 480 k-points, spin-polarised): 23 s on 16 vCPUs (Intel Xeon)."]}}